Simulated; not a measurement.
{"material": "amorphous Al₂Mg₂O₅ on Si₃Ge", "family": "amorphous insulators on silicon, germanium and other cubic channels", "design": {"channel": "Si3Ge", "host": "Mg", "guest": "Al", "share": 0.5, "nitrogen": 0}, "what": "one periodic stack of amorphous Al₂Mg₂O₅ and Si₃Ge(001), with two interfaces", "formula": "Al32Mg32Ge24O96Si64", "method": "A stack is periodic, with two abrupt interfaces on Si₃Ge(001), and has no native oxide, interlayer, hydrogen or fixed charge. The insulator has just enough extra anions to take the electrons of the faces' cut bonds. The channel is an unstrained, ordered cell of eight atoms, and not a random alloy. The insulator was melted and quenched between the faces by the learned potential PET-MAD, with every mass set to 25 u, under restraints that keep the channel whole, its back bonds free of anions, the anions apart and the film unpolarised. Then r²SCAN relaxed it for up to about eight steps at one k-point, with the channel's inner planes held, and lined up the two sides by the potentials at their atoms. The insulator's edges are medians over 6 cells of the glass alone, which PET-MAD quenched and r²SCAN relaxed. They are from PBE0 with 1/ε∞ of exact exchange, in one snapshot of PET-MAD's zero-point and 300 K vibrations. The channel's edges are HSE06's at r²SCAN's lattice, with the valence edge raised as spin–orbit coupling raises r²SCAN's. The code is our DFT code, but for the channel's lattice and spin–orbit shift and the glass's ε∞, which are VASP's.", "check_against_measurements": {"summary": "This method failed its check, against internal photoemission from one group on 12 channels and photoemission from seven groups on silicon. Between channels, a change in the insulator's conduction edge over the channel's valence edge was 0.68 eV off (root mean square), where 0.5 was allowed and predicting no change gives 0.70. A change of insulator was 0.69 eV off for electrons, against 0.64, and 0.87 for holes, against 0.92. Without silica, both were about twice as far off as predicting no change. Against internal photoemission, the conduction edges of insulators other than silica lay 0.5 eV too low on silicon, on average, and 0.5 eV too high on germanium. Barriers for holes were 0.7 eV too high on average, and Al₂O₃'s and HfO₂'s on silicon 0.9 to 2.3 eV too high. Nine of the alloy channels weren't compared, SiGe among them. The channel's gap, which the barrier for electrons subtracts, is unchecked, as are the density, the permittivity and the bonds.", "properties": {}}, "caveats": ["The potential feels no long-range field, and it sets where the ions near the interface end up, and so the interface's dipole. Melting eight pairs again in r²SCAN moved their mean barriers by up to 0.7 eV, and the standard errors leave that out.", "A stack has a gap if r²SCAN gives it over 0.3 eV at its one k-point. The others are averaged in, and the mean is unsound if they are the majority.", "By our own rule, a cell is partly crystallised if its cations' strongest Bragg peak is over half a perfect crystal's. Glassy ones have 0.15 to 0.4 of it, and some lie between.", "The hybrid's gaps of these glasses can miss those of real films by about 2 eV either way. Silica's is 9.9 eV against a measured 8.9 (Afanas'ev and Stesmans, 2000)."], "against_photoemission": "This very pair wasn't compared. In the check's Al₂O₃ on Si, the insulator's conduction edge over the channel's valence edge is 1.37 eV below the median of 4 series of measurements (whose values span 0.6 eV), and the barrier for holes is 1.87 eV above the median of 6 series of measurements (whose values span 1.0 eV). In the check's Al₂Hf₂O₇ on Si, the insulator's conduction edge over the channel's valence edge is 0.76 eV below one group's measured value, and the barrier for holes is 1.77 eV above one group's measured value. In the check's AlLaO₃ on Si, the insulator's conduction edge over the channel's valence edge is within 0.1 eV of one group's measured value, and the barrier for holes is 0.36 eV above what follows from that group's gap of the insulator. In the check's MgO on Si, the insulator's conduction edge over the channel's valence edge is 0.80 eV below one group's measured value, and the barrier for holes is 0.31 eV above what follows from that group's gap of the insulator. This design may miss by another amount.", "this_stack": {"electron_barrier_ev": 2.193, "hole_barrier_ev": 3.482, "r2scan_gap_at_one_k_point_ev": 0.333}, "mean_of_all_stacks": {"electron_barrier_ev": 1.688, "hole_barrier_ev": 3.988, "percent_with_a_gap": 100.0}, "partly_crystallised": false, "strongest_bragg_peak_of_the_cations": 0.217, "mean_atom_of_the_channel_faces": {"bonds_to_insulator_anions": 1.938, "bonds_to_insulator_cations": 0.0, "bonds_along_the_face": 0.0, "share_with_under_four_bonds": 0.062}, "largest_force_left_ev_angstrom": 0.042, "quench_ps": 13.8, "structure_from_learned_potential": {"lattice_angstrom": [[10.99, 0.0, 0.0], [0.0, 10.99, 0.0], [0.0, 0.0, 32.242]], "sites_fractional": [["Si", 0.9776, 0.9865, 0.4231], ["Si", 0.2963, 0.276, 0.4353], ["Si", 0.0241, 0.5259, 0.4299], ["Si", 0.2252, 0.7378, 0.4308], ["Si", 0.5558, 0.0229, 0.4279], ["Si", 0.7496, 0.2402, 0.4248], ["Si", 0.4864, 0.4988, 0.4323], ["Si", 0.7838, 0.7688, 0.4215], ["Ge", 0.1388, 0.3746, 0.3912], ["Si", 0.3933, 0.1306, 0.3903], ["Ge", 0.1257, 0.8757, 0.3849], ["Si", 0.3718, 0.6303, 0.3884], ["Ge", 0.6268, 0.3847, 0.3883], ["Si", 0.8815, 0.1323, 0.3809], ["Ge", 0.6314, 0.8719, 0.382], ["Si", 0.8926, 0.627, 0.382], ["Si", 0.0098, 0.2575, 0.3424], ["Ge", 0.2584, 0.0076, 0.3444], ["Si", 0.0058, 0.7544, 0.3392], ["Ge", 0.2529, 0.503, 0.3427], ["Si", 0.5049, 0.2544, 0.343], ["Ge", 0.755, 0.0039, 0.339], ["Si", 0.4967, 0.7485, 0.3424], ["Ge", 0.7539, 0.5044, 0.3421], ["Si", 0.1236, 0.1264, 0.2983], ["Si", 0.3764, 0.3736, 0.2983], ["Si", 0.1236, 0.6264, 0.2983], ["Si", 0.3764, 0.8736, 0.2983], ["Si", 0.6236, 0.1264, 0.2983], ["Si", 0.8764, 0.3736, 0.2983], ["Si", 0.6236, 0.6264, 0.2983], ["Si", 0.8764, 0.8736, 0.2983], ["Si", 0.9986, 0.0014, 0.2566], ["Si", 0.2514, 0.2486, 0.2566], ["Si", 0.9986, 0.5014, 0.2566], ["Si", 0.2514, 0.7486, 0.2566], ["Si", 0.4986, 0.0014, 0.2566], ["Si", 0.7514, 0.2486, 0.2566], ["Si", 0.4986, 0.5014, 0.2566], ["Si", 0.7514, 0.7486, 0.2566], ["Ge", 0.1236, 0.3736, 0.214], ["Si", 0.3764, 0.1264, 0.214], ["Ge", 0.1236, 0.8736, 0.214], ["Si", 0.3764, 0.6264, 0.214], ["Ge", 0.6236, 0.3736, 0.214], ["Si", 0.8764, 0.1264, 0.214], ["Ge", 0.6236, 0.8736, 0.214], ["Si", 0.8764, 0.6264, 0.214], ["Si", 0.9986, 0.2486, 0.1704], ["Ge", 0.2514, 0.0014, 0.1704], ["Si", 0.9986, 0.7486, 0.1704], ["Ge", 0.2514, 0.5014, 0.1704], ["Si", 0.4986, 0.2486, 0.1704], ["Ge", 0.7514, 0.0014, 0.1704], ["Si", 0.4986, 0.7486, 0.1704], ["Ge", 0.7514, 0.5014, 0.1704], ["Si", 0.1236, 0.1264, 0.1278], ["Si", 0.3764, 0.3736, 0.1278], ["Si", 0.1236, 0.6264, 0.1278], ["Si", 0.3764, 0.8736, 0.1278], ["Si", 0.6236, 0.1264, 0.1278], ["Si", 0.8764, 0.3736, 0.1278], ["Si", 0.6236, 0.6264, 0.1278], ["Si", 0.8764, 0.8736, 0.1278], ["Si", 0.9972, 0.0004, 0.0841], ["Si", 0.2511, 0.2496, 0.0865], ["Si", 0.9993, 0.5018, 0.0877], ["Si", 0.2523, 0.7491, 0.0866], ["Si", 0.4968, 0.0008, 0.0864], ["Si", 0.7599, 0.241, 0.0864], ["Si", 0.5005, 0.5018, 0.0852], ["Si", 0.7507, 0.749, 0.0849], ["Ge", 0.1201, 0.3722, 0.0459], ["Si", 0.3816, 0.1348, 0.0443], ["Ge", 0.126, 0.8724, 0.0434], ["Si", 0.3737, 0.6262, 0.043], ["Ge", 0.6345, 0.371, 0.0475], ["Si", 0.8772, 0.1211, 0.0382], ["Ge", 0.609, 0.8629, 0.0435], ["Si", 0.8849, 0.628, 0.0445], ["Si", 0.9869, 0.2716, 0.9985], ["Ge", 0.2627, 0.9995, 0.0017], ["Si", 0.0315, 0.7221, 0.0009], ["Ge", 0.2462, 0.4983, 0.0005], ["Si", 0.53, 0.2379, 0.0037], ["Ge", 0.7137, 0.0046, 0.9992], ["Si", 0.4622, 0.7694, 0.9961], ["Ge", 0.7751, 0.4819, 0.0033], ["O", 0.9798, 0.903, 0.6467], ["O", 0.2594, 0.1118, 0.8805], ["O", 0.7789, 0.4196, 0.8816], ["Al", 0.9214, 0.4836, 0.6908], ["O", 0.1163, 0.6403, 0.4466], ["Al", 0.8236, 0.3995, 0.5085], ["O", 0.7138, 0.5838, 0.7884], ["O", 0.3963, 0.3841, 0.4518], ["O", 0.3768, 0.8876, 0.9894], ["Al", 0.7976, 0.5602, 0.9099], ["Al", 0.5461, 0.801, 0.5788], ["O", 0.3023, 0.5878, 0.7204], ["O", 0.2484, 0.7605, 0.9159], ["Al", 0.3406, 0.9374, 0.5792], ["O", 0.2452, 0.2144, 0.4767], ["Al", 0.6727, 0.4384, 0.7734], ["O", 0.1285, 0.913, 0.8499], ["O", 0.3411, 0.0452, 0.5367], ["O", 0.6686, 0.7921, 0.5436], ["Mg", 0.7516, 0.7135, 0.8279], ["O", 0.2956, 0.5431, 0.5239], ["O", 0.6152, 0.1311, 0.984], ["O", 0.0109, 0.547, 0.6499], ["Mg", 0.039, 0.2077, 0.6698], ["O", 0.5709, 0.1755, 0.7389], ["O", 0.7456, 0.1722, 0.8462], ["O", 0.1751, 0.0987, 0.6989], ["O", 0.2806, 0.3358, 0.9193], ["Mg", 0.2702, 0.7184, 0.5287], ["Al", 0.3204, 0.0623, 0.6712], ["Mg", 0.1065, 0.9273, 0.6067], ["Mg", 0.7155, 0.6769, 0.7362], ["O", 0.0279, 0.0349, 0.467], ["Mg", 0.4556, 0.445, 0.5165], ["O", 0.3359, 0.2276, 0.7437], ["Al", 0.057, 0.6038, 0.8303], ["Al", 0.263, 0.4416, 0.8755], ["O", 0.7237, 0.5484, 0.958], ["O", 0.6319, 0.956, 0.8716], ["O", 0.8083, 0.595, 0.6921], ["O", 0.9435, 0.8143, 0.5297], ["O", 0.1485, 0.3069, 0.638], ["Al", 0.9719, 0.891, 0.8462], ["O", 0.8267, 0.5516, 0.533], ["O", 0.0638, 0.7401, 0.7105], ["Mg", 0.6933, 0.6124, 0.6424], ["Mg", 0.3455, 0.3166, 0.6211], ["O", 0.0666, 0.2292, 0.9604], ["O", 0.2216, 0.0495, 0.952], ["O", 0.5546, 0.6704, 0.7036], ["O", 0.2929, 0.3346, 0.8353], ["Mg", 0.066, 0.9367, 0.5188], ["Mg", 0.9638, 0.3979, 0.8772], ["O", 0.0907, 0.9119, 0.7666], ["Mg", 0.421, 0.0702, 0.7612], ["Al", 0.1935, 0.206, 0.8429], ["O", 0.9543, 0.7342, 0.8313], ["Mg", 0.7275, 0.9067, 0.4985], ["Al", 0.6523, 0.1712, 0.7931], ["Mg", 0.0402, 0.2586, 0.5775], ["O", 0.8521, 0.7936, 0.7539], ["O", 0.5512, 0.9505, 0.472], ["O", 0.5213, 0.0958, 0.8136], ["Al", 0.7729, 0.019, 0.8612], ["O", 0.7632, 0.0882, 0.7611], ["O", 0.1278, 0.6151, 0.9859], ["O", 0.7582, 0.7208, 0.4686], ["O", 0.9187, 0.1643, 0.6152], ["Al", 0.679, 0.3122, 0.8637], ["O", 0.6574, 0.4033, 0.5222], ["Al", 0.1819, 0.1987, 0.9226], ["Al", 0.973, 0.4002, 0.7712], ["O", 0.5499, 0.6713, 0.6103], ["Mg", 0.4506, 0.2539, 0.835], ["Mg", 0.5067, 0.8373, 0.7091], ["O", 0.1912, 0.1145, 0.7975], ["O", 0.4784, 0.3364, 0.9719], ["O", 0.2642, 0.5066, 0.6083], ["Al", 0.5152, 0.9108, 0.832], ["Mg", 0.465, 0.2953, 0.7086], ["Mg", 0.6085, 0.823, 0.9111], ["Mg", 0.8243, 0.8261, 0.5756], ["O", 0.1894, 0.858, 0.5602], ["O", 0.5306, 0.5629, 0.4752], ["O", 0.9313, 0.0768, 0.6959], ["Al", 0.4542, 0.5434, 0.71], ["O", 0.8069, 0.0513, 0.5221], ["Mg", 0.7816, 0.2809, 0.6398], ["Mg", 0.9296, 0.1579, 0.4976], ["O", 0.6178, 0.3271, 0.8107], ["O", 0.8641, 0.892, 0.4353], ["O", 0.2738, 0.804, 0.4732], ["Mg", 0.0606, 0.9489, 0.7051], ["Al", 0.2159, 0.4531, 0.5572], ["O", 0.7213, 0.9098, 0.9554], ["Al", 0.438, 0.3799, 0.9229], ["Al", 0.2061, 0.9505, 0.8038], ["Al", 0.2358, 0.1625, 0.5281], ["O", 0.164, 0.5615, 0.8682], ["O", 0.3652, 0.9274, 0.8016], ["O", 0.8479, 0.9504, 0.8167], ["O", 0.7479, 0.7074, 0.8916], ["Al", 0.8023, 0.1258, 0.5699], ["O", 0.8809, 0.3671, 0.9851], ["O", 0.5452, 0.4406, 0.7399], ["O", 0.634, 0.8426, 0.7987], ["O", 0.0307, 0.4983, 0.7316], ["O", 0.4952, 0.7216, 0.9497], ["O", 0.6515, 0.1336, 0.4377], ["O", 0.8256, 0.286, 0.4652], ["Al", 0.1857, 0.1869, 0.7475], ["O", 0.8981, 0.9549, 0.8902], ["O", 0.2606, 0.988, 0.6261], ["O", 0.9905, 0.4614, 0.8197], ["O", 0.8167, 0.3606, 0.7617], ["O", 0.4965, 0.9394, 0.6033], ["O", 0.4402, 0.439, 0.6669], ["O", 0.4671, 0.7931, 0.8705], ["Mg", 0.9405, 0.7217, 0.6629], ["O", 0.0591, 0.4521, 0.575], ["Al", 0.6665, 0.0725, 0.7144], ["Al", 0.009, 0.7729, 0.7645], ["O", 0.8864, 0.2809, 0.5428], ["Al", 0.1526, 0.6133, 0.7315], ["O", 0.0839, 0.2657, 0.8774], ["O", 0.2492, 0.2958, 0.5589], ["O", 0.7357, 0.4416, 0.6131], ["Al", 0.7566, 0.9161, 0.7707], ["O", 0.4805, 0.4015, 0.5788], ["Mg", 0.8797, 0.2073, 0.7339], ["Mg", 0.8516, 0.8276, 0.9277], ["O", 0.8996, 0.3278, 0.6823], ["O", 0.4127, 0.8077, 0.5474], ["O", 0.8341, 0.6942, 0.6147], ["O", 0.95, 0.4951, 0.472], ["O", 0.9567, 0.5576, 0.9071], ["O", 0.3927, 0.5269, 0.8993], ["O", 0.6734, 0.2137, 0.5892], ["Mg", 0.2323, 0.9368, 0.9008], ["Mg", 0.5749, 0.0902, 0.6222], ["O", 0.0877, 0.1098, 0.5434], ["O", 0.6642, 0.9154, 0.7201], ["O", 0.534, 0.3087, 0.8868], ["Al", 0.3887, 0.6952, 0.9048], ["Al", 0.1226, 0.46, 0.6275], ["Mg", 0.4, 0.9165, 0.4979], ["Mg", 0.9195, 0.6651, 0.499], ["Mg", 0.8881, 0.5388, 0.5895], ["Al", 0.8641, 0.0306, 0.6469], ["O", 0.1185, 0.6605, 0.7831], ["O", 0.0448, 0.263, 0.7538], ["O", 0.7774, 0.9853, 0.6021], ["O", 0.9907, 0.7749, 0.9567], ["Al", 0.6379, 0.3685, 0.5752], ["O", 0.4226, 0.1772, 0.6518], ["Mg", 0.4379, 0.5399, 0.6162], ["O", 0.4021, 0.9751, 0.7073], ["Mg", 0.1041, 0.6529, 0.9216], ["Mg", 0.6689, 0.6247, 0.5112], ["O", 0.7122, 0.1209, 0.6657]]}, "structure_after_r2scan": {"lattice_angstrom": [[10.99, 0.0, 0.0], [0.0, 10.99, 0.0], [0.0, 0.0, 32.242]], "sites_fractional": [["Si", 0.9687, 0.9802, 0.4224], ["Si", 0.2804, 0.2667, 0.4325], ["Si", 0.0269, 0.5312, 0.4277], ["Si", 0.2307, 0.7408, 0.4254], ["Si", 0.5442, 0.0186, 0.4268], ["Si", 0.7389, 0.2353, 0.4239], ["Si", 0.4713, 0.4895, 0.4315], ["Si", 0.7734, 0.7629, 0.4202], ["Ge", 0.1293, 0.3712, 0.3902], ["Si", 0.3868, 0.1276, 0.389], ["Ge", 0.1216, 0.8786, 0.3834], ["Si", 0.374, 0.6289, 0.386], ["Ge", 0.6198, 0.3823, 0.3883], ["Si", 0.8772, 0.1311, 0.3813], ["Ge", 0.6246, 0.8697, 0.3814], ["Si", 0.8875, 0.6247, 0.3816], ["Si", 0.0055, 0.2541, 0.3417], ["Ge", 0.2562, 0.0068, 0.3427], ["Si", 0.0023, 0.7524, 0.3389], ["Ge", 0.2501, 0.4997, 0.3422], ["Si", 0.5017, 0.2516, 0.3424], ["Ge", 0.7522, 0.0017, 0.3392], ["Si", 0.4964, 0.7463, 0.3406], ["Ge", 0.7508, 0.5014, 0.3418], ["Si", 0.1236, 0.1264, 0.2983], ["Si", 0.3764, 0.3736, 0.2983], ["Si", 0.1236, 0.6264, 0.2983], ["Si", 0.3764, 0.8736, 0.2983], ["Si", 0.6236, 0.1264, 0.2983], ["Si", 0.8764, 0.3736, 0.2983], ["Si", 0.6236, 0.6264, 0.2983], ["Si", 0.8764, 0.8736, 0.2983], ["Si", 0.9986, 0.0014, 0.2566], ["Si", 0.2514, 0.2486, 0.2566], ["Si", 0.9986, 0.5014, 0.2566], ["Si", 0.2514, 0.7486, 0.2566], ["Si", 0.4986, 0.0014, 0.2566], ["Si", 0.7514, 0.2486, 0.2566], ["Si", 0.4986, 0.5014, 0.2566], ["Si", 0.7514, 0.7486, 0.2566], ["Ge", 0.1236, 0.3736, 0.214], ["Si", 0.3764, 0.1264, 0.214], ["Ge", 0.1236, 0.8736, 0.214], ["Si", 0.3764, 0.6264, 0.214], ["Ge", 0.6236, 0.3736, 0.214], ["Si", 0.8764, 0.1264, 0.214], ["Ge", 0.6236, 0.8736, 0.214], ["Si", 0.8764, 0.6264, 0.214], ["Si", 0.9986, 0.2486, 0.1704], ["Ge", 0.2514, 0.0014, 0.1704], ["Si", 0.9986, 0.7486, 0.1704], ["Ge", 0.2514, 0.5014, 0.1704], ["Si", 0.4986, 0.2486, 0.1704], ["Ge", 0.7514, 0.0014, 0.1704], ["Si", 0.4986, 0.7486, 0.1704], ["Ge", 0.7514, 0.5014, 0.1704], ["Si", 0.1236, 0.1264, 0.1278], ["Si", 0.3764, 0.3736, 0.1278], ["Si", 0.1236, 0.6264, 0.1278], ["Si", 0.3764, 0.8736, 0.1278], ["Si", 0.6236, 0.1264, 0.1278], ["Si", 0.8764, 0.3736, 0.1278], ["Si", 0.6236, 0.6264, 0.1278], ["Si", 0.8764, 0.8736, 0.1278], ["Si", 0.9947, 0.0006, 0.083], ["Si", 0.2517, 0.2475, 0.087], ["Si", 0.9979, 0.5041, 0.0875], ["Si", 0.246, 0.7535, 0.0857], ["Si", 0.4945, 1.0, 0.086], ["Si", 0.7554, 0.2446, 0.0857], ["Si", 0.501, 0.5011, 0.0852], ["Si", 0.7481, 0.7503, 0.0848], ["Ge", 0.1073, 0.355, 0.0464], ["Si", 0.3757, 0.1311, 0.0433], ["Ge", 0.1188, 0.872, 0.0395], ["Si", 0.3773, 0.6321, 0.0434], ["Ge", 0.6302, 0.3721, 0.0449], ["Si", 0.8663, 0.1185, 0.0375], ["Ge", 0.6057, 0.8622, 0.0422], ["Si", 0.8787, 0.6264, 0.0441], ["Si", 0.9728, 0.2635, 0.9967], ["Ge", 0.2579, 0.9989, 0.9989], ["Si", 0.0184, 0.719, 0.999], ["Ge", 0.2175, 0.5155, 0.0161], ["Si", 0.5189, 0.2385, 0.0031], ["Ge", 0.7008, 0.007, 0.9967], ["Si", 0.4568, 0.7724, 0.9945], ["Ge", 0.7744, 0.4823, 0.0014], ["O", 0.939, 0.8772, 0.6467], ["O", 0.2545, 0.1066, 0.8762], ["O", 0.7534, 0.4093, 0.8821], ["Al", 0.8813, 0.4615, 0.6913], ["O", 0.1324, 0.6345, 0.4373], ["Al", 0.7626, 0.3652, 0.5134], ["O", 0.6823, 0.5765, 0.7878], ["O", 0.3777, 0.3771, 0.4485], ["O", 0.3757, 0.8919, 0.9855], ["Al", 0.7808, 0.5565, 0.9047], ["Al", 0.5099, 0.7873, 0.5786], ["O", 0.2679, 0.5792, 0.721], ["O", 0.231, 0.7515, 0.917], ["Al", 0.3044, 0.9247, 0.5784], ["O", 0.2303, 0.2026, 0.4737], ["Al", 0.6425, 0.4312, 0.772], ["O", 0.1032, 0.9066, 0.8507], ["O", 0.3063, 0.0364, 0.5369], ["O", 0.6338, 0.7802, 0.543], ["Mg", 0.7208, 0.7098, 0.8251], ["O", 0.2639, 0.5337, 0.5233], ["O", 0.6037, 0.1343, 0.9811], ["O", 0.9665, 0.5248, 0.6485], ["Mg", 0.9986, 0.1837, 0.6672], ["O", 0.5279, 0.1679, 0.7398], ["O", 0.7161, 0.1651, 0.8465], ["O", 0.1325, 0.076, 0.6974], ["O", 0.2617, 0.3295, 0.9175], ["Mg", 0.2418, 0.7102, 0.5239], ["Al", 0.2815, 0.047, 0.6711], ["Mg", 0.0788, 0.8807, 0.6112], ["Mg", 0.6801, 0.6664, 0.735], ["O", 0.0075, 0.0236, 0.468], ["Mg", 0.4212, 0.429, 0.5167], ["O", 0.2901, 0.2177, 0.7373], ["Al", 0.0182, 0.5841, 0.8343], ["Al", 0.2517, 0.4342, 0.8718], ["O", 0.7317, 0.5561, 0.9562], ["O", 0.6046, 0.9506, 0.8699], ["O", 0.7694, 0.576, 0.6917], ["O", 0.9077, 0.7933, 0.5313], ["O", 0.1041, 0.286, 0.6337], ["Al", 0.9456, 0.8859, 0.8429], ["O", 0.7808, 0.5227, 0.5279], ["O", 0.0252, 0.7221, 0.7117], ["Mg", 0.6521, 0.5916, 0.6417], ["Mg", 0.3037, 0.2997, 0.6182], ["O", 0.0579, 0.221, 0.9602], ["O", 0.2135, 0.044, 0.9482], ["O", 0.518, 0.6629, 0.7037], ["O", 0.272, 0.3178, 0.8347], ["Mg", 0.0225, 0.9272, 0.522], ["Mg", 0.9345, 0.3706, 0.8747], ["O", 0.0556, 0.8919, 0.769], ["Mg", 0.379, 0.0704, 0.7616], ["Al", 0.1674, 0.1945, 0.8394], ["O", 0.9243, 0.7285, 0.828], ["Mg", 0.7007, 0.8931, 0.4994], ["Al", 0.6104, 0.1668, 0.7929], ["Mg", 0.0028, 0.2426, 0.5781], ["O", 0.8173, 0.7835, 0.7526], ["O", 0.533, 0.9488, 0.4713], ["O", 0.4864, 0.083, 0.8147], ["Al", 0.7462, 0.0124, 0.8594], ["O", 0.7206, 0.0817, 0.7609], ["O", 0.1158, 0.6067, 0.9848], ["O", 0.7353, 0.7181, 0.4669], ["O", 0.8811, 0.1398, 0.6153], ["Al", 0.65, 0.3057, 0.8621], ["O", 0.6044, 0.3604, 0.5232], ["Al", 0.1662, 0.1899, 0.9204], ["Al", 0.9428, 0.3838, 0.7698], ["O", 0.5117, 0.654, 0.6081], ["Mg", 0.404, 0.192, 0.8545], ["Mg", 0.4671, 0.8271, 0.7144], ["O", 0.1658, 0.0985, 0.795], ["O", 0.4564, 0.3381, 0.9733], ["O", 0.2209, 0.4919, 0.6075], ["Al", 0.487, 0.9027, 0.8305], ["Mg", 0.4263, 0.2897, 0.7083], ["Mg", 0.588, 0.8187, 0.909], ["Mg", 0.7884, 0.8082, 0.5771], ["O", 0.1541, 0.8444, 0.5588], ["O", 0.5089, 0.5485, 0.4759], ["O", 0.8903, 0.0546, 0.6959], ["Al", 0.4191, 0.5349, 0.7103], ["O", 0.7871, 0.0315, 0.5231], ["Mg", 0.7416, 0.2599, 0.6395], ["Mg", 0.9062, 0.1464, 0.4996], ["O", 0.5966, 0.3225, 0.8098], ["O", 0.8595, 0.8808, 0.4322], ["O", 0.2703, 0.801, 0.4694], ["Mg", 0.0163, 0.9249, 0.707], ["Al", 0.1773, 0.4442, 0.5553], ["O", 0.703, 0.9092, 0.9532], ["Al", 0.418, 0.3754, 0.9236], ["Al", 0.1773, 0.9336, 0.8028], ["Al", 0.2043, 0.1551, 0.5254], ["O", 0.151, 0.552, 0.8654], ["O", 0.3359, 0.9124, 0.8007], ["O", 0.8184, 0.9446, 0.8144], ["O", 0.7244, 0.7024, 0.8887], ["Al", 0.7663, 0.1057, 0.571], ["O", 0.8795, 0.3687, 0.9814], ["O", 0.5149, 0.4327, 0.7387], ["O", 0.6025, 0.8348, 0.7975], ["O", 0.9998, 0.477, 0.7292], ["O", 0.4821, 0.715, 0.9486], ["O", 0.6447, 0.1251, 0.4361], ["O", 0.8046, 0.282, 0.4667], ["Al", 0.145, 0.1691, 0.7445], ["O", 0.8729, 0.9477, 0.8875], ["O", 0.2256, 0.9628, 0.6268], ["O", 0.9655, 0.4365, 0.8193], ["O", 0.7865, 0.3582, 0.7569], ["O", 0.4597, 0.9248, 0.6026], ["O", 0.4036, 0.4308, 0.6672], ["O", 0.4412, 0.7884, 0.8702], ["Mg", 0.8982, 0.697, 0.6635], ["O", 0.0189, 0.4375, 0.5724], ["Al", 0.6213, 0.0625, 0.7149], ["Al", 0.9718, 0.7518, 0.7675], ["O", 0.8399, 0.259, 0.5464], ["Al", 0.1167, 0.5962, 0.7323], ["O", 0.0594, 0.2387, 0.8768], ["O", 0.2173, 0.2888, 0.5553], ["O", 0.6929, 0.4198, 0.6117], ["Al", 0.724, 0.9089, 0.769], ["O", 0.4365, 0.3859, 0.5802], ["Mg", 0.8402, 0.1929, 0.7323], ["Mg", 0.8318, 0.8212, 0.9258], ["O", 0.8627, 0.3065, 0.6801], ["O", 0.3801, 0.799, 0.5458], ["O", 0.7932, 0.6706, 0.6134], ["O", 0.9644, 0.5097, 0.4715], ["O", 0.9394, 0.5568, 0.8922], ["O", 0.3775, 0.5201, 0.899], ["O", 0.6325, 0.1897, 0.5897], ["Mg", 0.2186, 0.9248, 0.8984], ["Mg", 0.5331, 0.073, 0.6236], ["O", 0.0536, 0.1099, 0.5395], ["O", 0.6274, 0.9056, 0.7201], ["O", 0.5104, 0.2939, 0.8891], ["Al", 0.371, 0.6874, 0.9047], ["Al", 0.0795, 0.4416, 0.6256], ["Mg", 0.3801, 0.916, 0.498], ["Mg", 0.8879, 0.6435, 0.5004], ["Mg", 0.8438, 0.5158, 0.5877], ["Al", 0.8246, 0.0078, 0.6473], ["O", 0.0779, 0.6347, 0.7842], ["O", 0.0054, 0.2416, 0.7537], ["O", 0.7376, 0.9645, 0.6028], ["O", 0.9724, 0.7573, 0.9535], ["Al", 0.5889, 0.342, 0.5772], ["O", 0.3796, 0.1612, 0.6491], ["Mg", 0.3945, 0.527, 0.6164], ["O", 0.3678, 0.9683, 0.7083], ["Mg", 0.0885, 0.6434, 0.9177], ["Mg", 0.6374, 0.6256, 0.5088], ["O", 0.6701, 0.1067, 0.6663]]}, "definitions": "The barrier for holes is the channel's valence edge less the insulator's, and that for electrons is the insulator's conduction edge less the channel's. By our own rule, the glass's valence edge passes over one filled level for every 20 anions, which in oxides usually puts it 0.2 to 0.7 eV under the highest, and with nitrogen can put it further. Its conduction edge passes over up to as many empty levels that are spread over fewer than ten atoms.", "run_times": ["r²SCAN and HSE06 on the channel's crystal in our DFT code (8 atoms): 120 s on 16 vCPUs (Intel Xeon).", "melt, quench and vibrations of the glass with PET-MAD, 6 runs (126 atoms): 1,269 to 2,663 s each on 4 vCPUs (AMD EPYC, Intel Xeon).", "r²SCAN relaxation of the glass in our DFT code, 6 runs (126 atoms): 90 to 244 s each on 16 vCPUs (AMD EPYC, Intel Xeon).", "levels of the glass in our DFT code, once with HSE06 and twice with dielectric-dependent PBE0, 6 runs (126 atoms): 185 to 324 s each on 16 vCPUs (AMD EPYC).", "melt and quench of the insulator on the channel with PET-MAD, 10 runs (248 atoms): 538 to 3,860 s each on 16 vCPUs (AMD EPYC, Intel Xeon).", "r²SCAN relaxation of the stack in our DFT code, 10 runs (248 atoms): 122 to 525 s each on 16 vCPUs (AMD EPYC, Intel Xeon)."]}